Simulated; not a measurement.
{"fragment": "H", "formula": "H", "covered_by": "H*, 21 in the cell, or 13.8 a nm²", "face": "TaSi₂(10-12)", "about": "Part of a network of reactions for the thermal atomic layer deposition of TaSi2 on itself. The slab was cut from the crystal at rev-vdW-DF2's lattice (a = 4.800, c = 6.586 Å), and is 7.6 Å thick, with its lowest 52% of atoms held and Si outermost. In rev-vdW-DF2 it had the lowest surface energy of 24 endings of 6 low-index faces that aren't polar, each in its smallest cell, at chemical potentials midway between those of the film's equilibria with its two neighbouring solids. In rev-vdW-DF2's tests of this slab with Cl, CO and an adatom, a finer k-mesh than the energies' moved an energy of adsorption by up to 0.009 eV (0.6%), a wider cell (where the site was the same) by 0.01 eV (0.7%), and more held layers by 0.06 eV (3.8%), where the percentages are of those energies' mean size.", "method": "Plane-wave PAW DFT in our DFT code. rev-vdW-DF2 made the structures and vibrations, from starts that learned potentials proposed, and r²SCAN+rVV10, optB88-vdW and RPBE are single points on those structures. optB88-vdW is close kin to rev-vdW-DF2, so their agreement shows little. RPBE has no dispersion, so it binds large fragments too weakly, to the slab and to each other. A star marks what is adsorbed. Energies are electronic, with no zero-point energy unless they say so. PET-MAD ran with D3 dispersion. The slab is Ta27Si60, with its lowest 45 atoms held, in a cell of 1.53 nm² by 22.5 Å, with a dipole correction. Its k-mesh is 2×2 shifted for structures and 3×3 shifted for energies, which are extrapolated from a Gaussian smearing of 0.2 eV. Each energy had a search for lower electronic states. rev-vdW-DF2's also tested for a magnet, and the other methods have spin only where it found one. In a bond or a structure the slab's atoms are marked (s) and the layer's (l), and z is from the slab's highest atom under the layer alone. Atoms count as bonded within 1.22 times the sum of their covalent radii plus 0.1 Å, and hollows of different stacking aren't told apart. Wavenumbers are with the slab held still, so by the reduced mass the stretch of a bond to one of its atoms is too low, by up to about half where that atom is much the lighter. The layer is held still too, so the stretch of a heavy atom's bond to one of its light atoms can be several times too low. The layer's copies are spectators, and whatever the equation names is added to them. Every structure has that same count, which stay whole on the slab but are arranged anew, and its energy is taken against the layer alone, as its own search arranged it, which needn't be the lowest way. What is added can squeeze the spectators into the rest of a small cell, which can cost more than on a wide face at this coverage. Only a metal atom that is added, bare or in a complex, may bond to spectators, and not if one of its ligands is their like. Any other bond to one counts as another species, and so as another step. Whether such a layer would form, or last at a process's temperature, isn't tested here.", "the_layer_alone_in_rev-vdW-DF2": {"copies_by_their_bonds": {"H to 1 Si and 1 Ta": 13, "H to 1 Si": 7, "H to 2 Ta": 1}}, "known_errors": ["Against 9 binding energies of H, O and small molecules on Ru, Rh and Ir, derived from measurements, the mean absolute error was 0.33 eV (29% of the mean size) in rev-vdW-DF2, 0.49 (43%) in r²SCAN+rVV10, 0.33 (29%) in optB88-vdW and 0.29 (25%) in RPBE. In rev-vdW-DF2, all of them were too strong. RPBE's error is mostly that of NH₃ and two alkanes, which it binds too weakly or not at all. In rev-vdW-DF2, 7 differences between them of over 0.2 eV (0.61 on average) were 25% off, and 100% had the right sign. So rev-vdW-DF2 missed our pass mark (0.2 eV and 25%, with differences under 50% off and 85% right in sign). Trends between faces are barely tested. No measured case had a halogen, a precursor or a large ligand, or was on Mo or a compound.", "That check is of clean faces. Among spectators only two values were checked, water's binding among O on Ru and CO's barrier to burning among O on Rh (with 0.44 of a layer, against the measured 0.5), and the mean absolute error was 0.18 eV (20% of the mean size) in rev-vdW-DF2, 0.33 (37%) in r²SCAN+rVV10, 0.18 (21%) in optB88-vdW and 0.27 (30%) in RPBE. These are too few for a pass.", "A lower arrangement may exist. A fragment that is no step's reactant has seldom had such a start.", "Of 161 random states and tops on covered faces, a search twice as long from another seed found one lower by over 0.1 eV for 29 (18%), by 1.12 eV at most, and only a higher one for 25. It found one for 1 of the 2 that had none.", "In 14 random cases with no spin in the narrower cells, VASP's r²SCAN+rVV10 gave the saddles' heights over their two ends within 0.008 eV of this program's on average (1.0% of their mean size), and 0.04 eV at worst."], "search": "The learned potential PET-MAD relaxed 118 starts, and then 64 changes to the lowest. Another learned potential relaxed the lowest again. DFT relaxed 5 of the proposed structures.", "reaction": "0.5 H2(g) → H*", "its_energy_eV": {"covered": {"rev-vdW-DF2": -0.07, "r²SCAN+rVV10": -0.15, "optB88-vdW": -0.05, "RPBE": 0.04, "range": "0.19 eV, of values near zero (0.10 eV without RPBE)", "signs": "differ, but only by RPBE's"}, "clean": {"rev-vdW-DF2": -0.36, "r²SCAN+rVV10": -0.46, "optB88-vdW": -0.33, "RPBE": -0.22}}, "rise_from_the_clean_face_eV": {"rev-vdW-DF2": 0.29, "r²SCAN+rVV10": 0.31, "optB88-vdW": 0.28, "RPBE": 0.26, "range": "0.05 eV, 18% of their mean size (0.03 eV without RPBE)", "signs": "agree"}, "in_rev-vdW-DF2": {"bonded": "H to 1 Si and 1 Ta", "bonded_on_the_clean_face": "H to 1 Si and 1 Ta", "bonds_to_the_slab_Å": {"H1–Si(s)": [1.67], "H1–Ta(s)": [1.87]}, "bader_charge_e": -0.59, "work_function_eV": {"the_layer_alone": 4.7, "with_it": 4.64}, "wavenumbers_cm-1": "478 1153 1582", "to_the_nearest_spectators_Å": ["H1–H(l) 2.18", "H1–H(l) 2.19", "H1–H(l) 2.20"], "structure_Å": "H1 0.00 0.00 0.12; Ta(s) -0.74 1.14 -1.17; Si(s) 1.60 -0.31 -0.26; H(l) 1.82 -0.50 1.21; H(l) -0.05 2.18 0.34; H(l) -2.05 0.77 0.31"}, "notes_on_the_results": {"doubts": ["H*, with the layer, moves an atom of the slab by about 0.98 Å, so it doesn't simply lie on the face as that was cut."]}, "run_times": ["a search for a fragment's layers with the learned potential PET-MAD (123 atoms): 3,215 s on 16 vCPUs (AMD EPYC).", "anneals by molecular dynamics, and relaxations with a learned potential, and not DFT (108 atoms): 115 s on one shared H100.", "relaxations with a learned potential, and not DFT, 2 runs (108 to 109 atoms): 1 s each on one shared H100.", "rev-vdW-DF2 relaxation of a slab in our DFT code, 10 runs (108 to 109 atoms): 78 to 427 s each on 16 vCPUs (AMD EPYC, Intel Xeon).", "rev-vdW-DF2 single point on a slab in our DFT code, with a search for lower electronic states, 3 runs (108 to 109 atoms): 45 to 606 s each on 16 vCPUs (AMD EPYC, Intel Xeon).", "a search for a fragment's poses with the learned potential PET-MAD (88 atoms): 62 s on 16 vCPUs (AMD EPYC).", "a search for a fragment's poses among spectators with the learned potential PET-MAD (109 atoms): 424 s on 16 vCPUs (Intel Xeon).", "r²SCAN+rVV10 single point on a slab in our DFT code, with a search for lower electronic states, 2 runs (108 to 109 atoms): 150 to 250 s each on 16 vCPUs (AMD EPYC, Intel Xeon).", "optB88-vdW single point on a slab in our DFT code, with a search for lower electronic states, 2 runs (108 to 109 atoms): 49 to 223 s each on 16 vCPUs (AMD EPYC, Intel Xeon).", "RPBE single point on a slab in our DFT code, with a search for lower electronic states, 2 runs (108 to 109 atoms): 42 to 61 s each on 16 vCPUs (AMD EPYC, Intel Xeon).", "rev-vdW-DF2 force constants of an adsorbate by finite differences in our DFT code (109 atoms): 260 s on 16 vCPUs (Intel Xeon)."]}